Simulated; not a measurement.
{"formula": "Co3Zn2Ga2", "space_group": "R-3m", "property": "orbital make-up of the electronic states", "method": {"name": "r²SCAN, with Löwdin's projections of the states", "program": "our DFT code", "known_error": "In our tests on 61 crystals, our DFT code and VASP agreed within 0.05 eV on a centre and 1 point on a share nine times in ten, but another choice of orbitals often changes a share by 10 to 60% of itself, and typically moves a centre by 0.1 eV, or by 0.3 for an early metal's d and 0.7 for a metal's p."}, "notes": ["Our DFT code projects the states on free atoms' orbitals, made orthogonal by Löwdin's method, and our own script averages over energy, so counts and shares are approximate.", "A shell's centre is the mean energy of the middle 80% of its filled states, over all its element's atoms, and its marks are the means around their 10% and 90% points. Its count includes its share of the bonds, so a formally empty shell has one too.", "In our tests against measurement (in arXiv:1505.05245 and arXiv:2007.11150), r²SCAN put the d states of Zn and Cd 1.6 to 3.2 eV too high.", "Energies are from the Fermi level, and states are counted down to −12 eV, or −17 for Zn 3d, Ga 4s and Ga 4p. A shell may have gaps between its marks, so its centre is a mean and needn't be a level. Weight in a distant band can pull a mark far out, and the centre too.", "Densities of states are of both spins, and are converged to about 5%, except beside narrow peaks and in dips. Those at the Fermi level are averaged over about 0.1 eV, so beside a steep edge they take in its tail.", "The rest of the states lies in shells that aren't named, such as most elements' outer s, or in no orbital, as between the atoms. Most metals' empty p shells aren't projected on, so their neighbours' counts and shares take in part of that weight.", "The remaining notes are on the crystal's structure and ground state.", "r²SCAN puts the magnetic metals Cr, Fe and Co too low in energy beside many of their compounds, so one that has been made can seem unstable, most of all where that element is among its competing phases.", "r²SCAN can give a metal moments that are too large, or that the real one lacks, and can choose the wrong order."], "caution": "The crystal's structure or ground state is in some doubt; see the notes after the results.", "structure": {"cell": {"a": 4.006, "c": 19.464}, "sites": [["Co", "3a", 0, 0, 0], ["Co", "6c", 0, 0, 0.2554], ["Zn", "6c", 0, 0, 0.13], ["Ga", "6c", 0, 0, 0.3817]], "relaxed_in": "r²SCAN", "starting_structure": "a calculated one from the Alexandria database"}, "values": {"filled_shells": {"Co 3d": {"electrons_per_atom": 8.0, "centre_eV": -1.59, "lower_mark_eV": -3.5, "upper_mark_eV": -0.4}, "Zn 3d": {"electrons_per_atom": 10.0, "centre_eV": -7.15, "lower_mark_eV": -7.5, "upper_mark_eV": -6.7}, "Ga 4s": {"electrons_per_atom": 1.3, "centre_eV": -7.09, "lower_mark_eV": -10.0, "upper_mark_eV": -3.2}, "Ga 4p": {"electrons_per_atom": 2.6, "centre_eV": -3.89, "lower_mark_eV": -8.0, "upper_mark_eV": -1.0}}, "states_at_the_fermi_level_per_eV_per_atom": 0.55, "mean_states_per_eV_per_atom_in_ranges_from_the_fermi_level": {"−1.5 to 0 eV": 1.38, "−0.3 to 0 eV": 0.73, "0 to 0.3 eV": 0.48, "0 to 1.5 eV": 0.41}, "shares_at_the_fermi_level_percent": {"Co 3d": 72, "Ga 4p": 11, "Ga 4s": 2, "Zn 3d": 1, "the rest": 13}, "states_at_the_fermi_level_per_eV_per_atom_of_its_element": {"Co 3d": 0.93, "Zn 3d": 0.018, "Ga 4s": 0.046, "Ga 4p": 0.21}}, "ground_state": {"method": "r²SCAN", "program": "our DFT code", "energy_above_hull_meV_per_atom": 132, "magnetic_order": "antiferromagnetic"}, "notes_on_the_results": {"notes": ["Within 1.5 eV of the Fermi level the density of states, per eV and atom and averaged over about 0.1 eV, is highest (1.72) at −0.50 eV. It stays above half of that from −2.78 to −0.23 eV, which reaches beyond those 1.5 eV. Within 1.5 eV of the Fermi level it is lowest (0.24) at +1.15 eV.", "The remaining notes are on the crystal's structure and ground state.", "In its magnetic order, a distortion shifts atoms by up to 0.01 Å, which is averaged out in the structure that is given."]}, "run_times": {"this_property": ["Our DFT code, r²SCAN single point with density of states (14 atoms, 324 k-points, 1,600-point k-mesh for the density of states, spin-polarised): 81 s on 16 vCPUs (AMD EPYC)."]}}